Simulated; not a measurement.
{"material": "amorphous La₅₃Si₂₆Al₂₁ oxide", "nominal_atomic_percent": {"Al": 7.98, "La": 20.15, "O": 61.98, "Si": 9.89}, "how_its_cells_were_made": "The learned potential PET-MAD-S 1.6 cooled 6 melts of about 100 atoms (starting temperature 3800 to 4300 K) at 84 to 95 K/ps, with its pressure corrected to DFT's, to 45% of their starting temperature, and then to 300 K in a few ps. VASP, in r²SCAN+rVV10 without spin, then relaxed each glass's atoms and volume at 0 K. Springs kept the hot anions from pairing. So fast a quench leaves more disorder than a real glass has, and the composition may really crystallise or unmix.", "cell": "Number 3 of 6. One cell's values scatter about the glass's.", "atoms_in_the_cell": {"Al": 8, "La": 20, "O": 62, "Si": 10}, "structure": {"method": "A learned potential's quench, last relaxed in r²SCAN+rVV10 by our DFT code.", "cubic_cell_side_angstrom": 11.315, "positions_angstrom": {"Al": [[10.26, 6.16, 3.3], [9.24, 3.45, 1.84], [8.02, 8.14, 4.79], [3.9, 4.2, 6.7], [10.98, 1.28, 3.28], [6.24, 1.99, 1.87], [2.62, 1.04, 2.7], [7.87, 0.94, 4.23]], "La": [[7.96, 0.79, 10.47], [6.81, 2.32, 6.93], [0.77, 9.5, 1.44], [1.95, 1.33, 6.25], [1.63, 9.88, 9.2], [6.1, 6.3, 7.72], [6.9, 5.32, 0.33], [10.33, 3.78, 5.51], [1.67, 5.04, 8.79], [9.08, 4.26, 8.9], [7.18, 4.81, 4.25], [2.6, 6.58, 4.68], [7.66, 9.83, 7.39], [3.01, 4.43, 0.99], [0.74, 1.86, 11.29], [4.69, 2.53, 9.73], [4.41, 10.59, 0.36], [10.75, 7.31, 6.57], [5.14, 10.27, 4.34], [8.08, 9.49, 1.65]], "O": [[2.6, 2.21, 1.42], [4.89, 3.71, 5.27], [5.73, 1.3, 0.33], [6.25, 6.34, 2.52], [3.61, 5.93, 6.72], [7.35, 5.58, 9.45], [3.86, 6.86, 1.53], [2.43, 3.17, 9.99], [5.16, 9.94, 6.83], [9.59, 8.13, 8.47], [7.38, 2.72, 9.18], [1.52, 8.35, 6.08], [5.22, 3.11, 2.79], [10.22, 2.07, 9.74], [2.79, 10.6, 5.27], [7.24, 9.31, 3.84], [9.33, 9.23, 5.51], [3.81, 10.78, 9.11], [10.43, 6.31, 10.28], [9.82, 2.27, 7.21], [10.47, 2.26, 1.94], [10.81, 6.54, 1.66], [1.79, 8.73, 3.53], [0.15, 5.99, 4.57], [0.25, 10.41, 5.05], [9.41, 4.55, 0.43], [2.79, 8.72, 11.26], [8.86, 6.81, 4.11], [0.5, 0.58, 8.15], [4.26, 1.2, 7.17], [3.13, 4.55, 3.49], [3.77, 11.09, 2.48], [2.3, 3.54, 6.88], [9.56, 0.25, 3.95], [7.21, 7.62, 6.2], [3.22, 1.93, 4.15], [5.45, 8.93, 1.86], [0.68, 4.59, 0.16], [5.08, 3.95, 7.94], [7.68, 7.65, 0.09], [6.72, 8.31, 8.85], [11.11, 8.9, 10.65], [0.28, 2.12, 4.67], [5.16, 7.62, 10.68], [5.0, 4.18, 11.25], [9.19, 0.01, 8.47], [0.76, 7.53, 8.66], [7.58, 3.1, 1.56], [4.54, 7.73, 4.02], [0.98, 0.34, 2.61], [8.08, 2.64, 4.61], [7.12, 0.27, 5.65], [1.65, 11.07, 11.13], [6.26, 0.31, 8.52], [6.64, 9.95, 10.9], [6.79, 0.64, 2.87], [9.46, 4.55, 3.2], [2.94, 6.17, 10.47], [10.9, 5.13, 7.45], [10.22, 9.2, 3.02], [9.26, 11.08, 0.7], [7.78, 4.62, 6.54]], "Si": [[10.14, 10.06, 4.36], [10.73, 5.54, 0.38], [1.66, 9.52, 4.94], [4.07, 3.3, 3.9], [3.65, 7.36, 11.26], [4.83, 11.13, 7.86], [6.62, 8.39, 10.44], [10.3, 1.19, 8.34], [5.1, 7.5, 2.52], [10.7, 7.78, 9.57]]}}, "density": {"method": "The volume that VASP's r²SCAN+rVV10 gave after the learned potential's quench.", "known_error": "It was 4% from the measured density (root mean square) in 45 oxide glasses and dense films.", "g_per_cm3": 4.89}, "thermal_conductivity": {"method": "Calculated by the harmonic theory of Allen and Feldman, in r²SCAN+rVV10 without spin, by our plane-wave PAW DFT code. That relaxed the cell's atoms again at its volume, to 0.003 eV/Å, and found its force constants by perturbation theory, at 500 eV and Γ. They were interpolated to 4×4×4 wavevectors, with the long-ranged forces of the Born charges. A mode's diffusivity sums its couplings to the others by the heat flux, and we gave that sum's delta function a Gaussian's standard deviation of 1.1 meV, which is four spacings of the lower half of the modes. The modes have Bose–Einstein statistics, and the structure is frozen at every temperature. Anharmonicity, the long free paths of sound waves, any electrons' heat and a film's interfaces are left out.", "known_error": "It usually reads low, and it failed its check on films. For about 55 bulk oxide glasses at room temperature, it gave a median 0.8 of the measured value, and 0.65 to 1.1 for eight in ten. About a quarter of those were measured as diffusivities, which we multiplied by our own heat capacities. For 19 oxide and nitride films the median was 0.8 too, but that range was 0.5 to 1.6, and it predicted the changes between one laboratory's films no better than assuming none. In–Zn and In–Ga–Zn oxides read 0.45 to 0.75, and no oxide of Hf or Zr could be checked. Other temperatures are nearly unchecked, and the cold values can be much lower still, as Si₃N₄'s was at 100 K.", "at_300_k_w_per_m_k": 0.7, "along_x_y_and_z_at_300_k_w_per_m_k": [0.665, 0.719, 0.716], "by_temperature_w_per_m_k": {"100 K": 0.388, "150 K": 0.516, "200 K": 0.601, "250 K": 0.659, "300 K": 0.7, "400 K": 0.751, "500 K": 0.78, "600 K": 0.798}}, "dielectric_response": {"method": "Perturbation theory in r²SCAN+rVV10 by our DFT code, on a shifted 2×2×2 mesh, with the ions' part from the harmonic modes at Γ. One soft mode can dominate that part in a cell.", "known_error": "These weren't themselves checked against measurements. In 356 oxide cells both constants were a median 2% above those of a method in VASP, whose static constant erred by about 25% against measured oxides. That one was 1.6 to 1.8 times too high for five of nine films with much La or Zr, and only 0.4 to 0.6 of the four highest measured constants, those of Nb₂O₅, SrTa₂O₆, LaLuO₃ and a bismuth borate.", "electronic_dielectric_constant": 3.44, "static_dielectric_constant": 17.3, "mean_born_charges_e": {"Al": 2.68, "La": 4.0, "O": -2.16, "Si": 3.21}}, "run_times": ["r²SCAN+rVV10 relaxation, perturbation theory with a field and Allen–Feldman sums in our DFT code (100 atoms): 550 s on 16 vCPUs (AMD EPYC)."]}